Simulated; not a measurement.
{"material": "amorphous Al₀.₈Sm₀.₂O₁.₅ on 4H-SiC", "family": "amorphous insulators on GaN and silicon carbide", "design": {"channel": "4H-SiC", "host": "Al", "guest": "Sm", "share": 0.2, "nitrogen": 0}, "what": "one periodic stack of amorphous Al₀.₈Sm₀.₂O₁.₅ and 4H-SiC(0001), with two interfaces", "formula": "Al35Sm9C120H24O78Si120", "method": "Quenched from the melt with the learned potential PET-MAD, and partly relaxed in r²SCAN (our DFT code) with the channel's inner planes held. The barriers use this stack's line-up, HSE06 edges for the channel, and dielectric-dependent PBE0 edges for the vibrating glass. The channel is two mirrored halves, whose backs are capped with hydrogen and face each other across a gap.", "check_against_measurements": {"summary": "Barriers for holes were compared with 18 photoemission values from three groups, mostly of simple oxides on GaN. A change of insulator within one group's values was 0.63 eV off, against 1.03 eV for predicting no change, but among the metal oxides alone it was hardly better than predicting no change. Barriers for electrons failed the same check (1.6 eV off, no better than no change), and oxynitrides, the interface's own dipole and the other properties are unchecked.", "properties": {"barrier for holes": {"bar": "missed, with an error in a change of 0.63 eV, where 0.5 was allowed and predicting no change gives 1.03", "least_change_taken_as_resolved": "0.65 eV"}}, "failed": {"barrier for electrons": "an error in a change of 1.63 eV, against a bar of 0.50 and 1.60 for predicting no change"}}, "known_limit": "Against 12 measured cases on GaN and SiC, ten of this method's conduction edges were within about 0.8 eV, as often high as low. MgO's was about 3 eV too low, and that of an oxide of Al and Ti 1.5 eV too high. So a change in the barrier for electrons between insulators was no better than predicting none. Where our DFT code holds a lanthanide's 4f shell in the core, it uses pslibrary's PAW files with an added f projector. That projector was set by agreement with VASP, so a repeat in VASP isn't wholly independent.", "caveats": ["The learned potential treated Sm as Y. DFT has Sm with its 4f shell in the core, so the edges leave out any 4f levels.", "By our own rule, a cell is partly crystallised if its cations' strongest Bragg peak is over half a perfect crystal's. Glassy ones have 0.15 to 0.4 of it, and some lie between.", "The hybrid's gaps of these glasses can miss those of real films by about 2 eV either way. Silica's is 9.9 eV against a measured 8.9 (Afanas'ev and Stesmans, 2000), and MgO's barriers on GaN are 2.3 eV for holes and 0.1 for electrons, against a measured 1.2 and 2.8 (Supardan and colleagues, 2019)."], "against_photoemission": "This very pair wasn't compared. In the check's Al₂O₃ on 4H-SiC, the insulator's conduction edge over the channel's valence edge is 0.82 eV below one group's measured value, and the barrier for holes is 0.71 eV above one group's measured value. This design may miss by another amount.", "quench_ps": 13.8, "partly_crystallised": false, "strongest_bragg_peak_of_the_cations": 0.22, "barriers_ev": {"electrons": 0.673, "holes": 2.956}, "r2scan_gap_at_one_k_point_ev": 2.223, "largest_force_left_ev_angstrom": 0.114, "structure_from_learned_potential": {"lattice_angstrom": [[9.228, 5.328, 0.0], [-9.228, 5.328, 0.0], [0.0, 0.0, 44.979]], "sites_fractional": [["Si", 0.0034, 0.4996, 0.6097], ["Si", 0.1731, 0.8393, 0.6098], ["Si", 0.0035, 0.0048, 0.61], ["Si", 0.1642, 0.3323, 0.6092], ["Si", 0.3373, 0.6698, 0.6087], ["Si", 0.3349, 0.1709, 0.6082], ["Si", 0.5032, 0.5041, 0.6083], ["Si", 0.6712, 0.8383, 0.6064], ["Si", 0.5009, 0.0061, 0.6091], ["Si", 0.6679, 0.3338, 0.6099], ["Si", 0.8377, 0.6707, 0.6124], ["Si", 0.8339, 0.168, 0.6085], ["C", 0.1693, 0.6693, 0.5962], ["C", 0.3353, 0.0044, 0.5946], ["C", 0.1684, 0.1691, 0.5948], ["C", 0.3338, 0.501, 0.5956], ["C", 0.5015, 0.8375, 0.595], ["C", 0.5029, 0.3372, 0.5955], ["C", 0.6713, 0.6691, 0.5953], ["C", 0.8376, 0.0039, 0.5948], ["C", 0.6685, 0.1689, 0.5949], ["C", 0.836, 0.5029, 0.5972], ["C", 0.0028, 0.8359, 0.597], ["C", 0.0001, 0.3339, 0.5947], ["Si", 0.1669, 0.6671, 0.5536], ["Si", 0.3334, 0.0006, 0.553], ["Si", 0.1667, 0.1668, 0.5531], ["Si", 0.3331, 0.4999, 0.5533], ["Si", 0.4998, 0.8342, 0.553], ["Si", 0.5005, 0.334, 0.5533], ["Si", 0.668, 0.6667, 0.5532], ["Si", 0.8345, 0.001, 0.5529], ["Si", 0.667, 0.1671, 0.5531], ["Si", 0.8338, 0.5008, 0.5542], ["Si", 0.0002, 0.8335, 0.5541], ["Si", 0.9998, 0.3333, 0.5531], ["C", 0.1667, 0.5, 0.5394], ["C", 0.3333, 0.8333, 0.5394], ["C", 0.1667, 1.0, 0.5394], ["C", 0.3333, 0.3333, 0.5394], ["C", 0.5, 0.6667, 0.5394], ["C", 0.5, 0.1667, 0.5394], ["C", 0.6667, 0.5, 0.5394], ["C", 0.8333, 0.8333, 0.5394], ["C", 0.6667, 1.0, 0.5394], ["C", 0.8333, 0.3333, 0.5394], ["C", 0.0, 0.6667, 0.5394], ["C", 0.0, 0.1667, 0.5394], ["Si", 0.1667, 0.5, 0.4973], ["Si", 0.3333, 0.8333, 0.4973], ["Si", 0.1667, 1.0, 0.4973], ["Si", 0.3333, 0.3333, 0.4973], ["Si", 0.5, 0.6667, 0.4973], ["Si", 0.5, 0.1667, 0.4973], ["Si", 0.6667, 0.5, 0.4973], ["Si", 0.8333, 0.8333, 0.4973], ["Si", 0.6667, 1.0, 0.4973], ["Si", 0.8333, 0.3333, 0.4973], ["Si", 0.0, 0.6667, 0.4973], ["Si", 0.0, 0.1667, 0.4973], ["C", 0.1667, 0.6667, 0.4833], ["C", 0.3333, 0.0, 0.4833], ["C", 0.1667, 0.1667, 0.4833], ["C", 0.3333, 0.5, 0.4833], ["C", 0.5, 0.8333, 0.4833], ["C", 0.5, 0.3333, 0.4833], ["C", 0.6667, 0.6667, 0.4833], ["C", 0.8333, 0.0, 0.4833], ["C", 0.6667, 0.1667, 0.4833], ["C", 0.8333, 0.5, 0.4833], ["C", 0.0, 0.8333, 0.4833], ["C", 0.0, 0.3333, 0.4833], ["Si", 0.1667, 0.6667, 0.4413], ["Si", 0.3333, 0.0, 0.4413], ["Si", 0.1667, 0.1667, 0.4413], ["Si", 0.3333, 0.5, 0.4413], ["Si", 0.5, 0.8333, 0.4413], ["Si", 0.5, 0.3333, 0.4413], ["Si", 0.6667, 0.6667, 0.4413], ["Si", 0.8333, 0.0, 0.4413], ["Si", 0.6667, 0.1667, 0.4413], ["Si", 0.8333, 0.5, 0.4413], ["Si", 0.0, 0.8333, 0.4413], ["Si", 0.0, 0.3333, 0.4413], ["C", 1.0, 0.5, 0.4275], ["C", 0.1667, 0.8333, 0.4275], ["C", 0.0, 0.0, 0.4275], ["C", 0.1667, 0.3333, 0.4275], ["C", 0.3333, 0.6667, 0.4275], ["C", 0.3333, 0.1667, 0.4275], ["C", 0.5, 0.5, 0.4275], ["C", 0.6667, 0.8333, 0.4275], ["C", 0.5, 1.0, 0.4275], ["C", 0.6667, 0.3333, 0.4275], ["C", 0.8333, 0.6667, 0.4275], ["C", 0.8333, 0.1667, 0.4275], ["Si", 1.0, 0.5, 0.3854], ["Si", 0.1667, 0.8333, 0.3854], ["Si", 0.0, 0.0, 0.3854], ["Si", 0.1667, 0.3333, 0.3854], ["Si", 0.3333, 0.6667, 0.3854], ["Si", 0.3333, 0.1667, 0.3854], ["Si", 0.5, 0.5, 0.3854], ["Si", 0.6667, 0.8333, 0.3854], ["Si", 0.5, 1.0, 0.3854], ["Si", 0.6667, 0.3333, 0.3854], ["Si", 0.8333, 0.6667, 0.3854], ["Si", 0.8333, 0.1667, 0.3854], ["C", 0.1667, 0.6667, 0.3713], ["C", 0.3333, 0.0, 0.3713], ["C", 0.1667, 0.1667, 0.3713], ["C", 0.3333, 0.5, 0.3713], ["C", 0.5, 0.8333, 0.3713], ["C", 0.5, 0.3333, 0.3713], ["C", 0.6667, 0.6667, 0.3713], ["C", 0.8333, 0.0, 0.3713], ["C", 0.6667, 0.1667, 0.3713], ["C", 0.8333, 0.5, 0.3713], ["C", 0.0, 0.8333, 0.3713], ["C", 0.0, 0.3333, 0.3713], ["H", 0.1667, 0.6667, 0.3475], ["H", 0.3333, 0.0, 0.3475], ["H", 0.1667, 0.1667, 0.3475], ["H", 0.3333, 0.5, 0.3475], ["H", 0.5, 0.8333, 0.3475], ["H", 0.5, 0.3333, 0.3475], ["H", 0.6667, 0.6667, 0.3475], ["H", 0.8333, 0.0, 0.3475], ["H", 0.6667, 0.1667, 0.3475], ["H", 0.8333, 0.5, 0.3475], ["H", 0.0, 0.8333, 0.3475], ["H", 0.0, 0.3333, 0.3475], ["Si", 0.9993, 0.5013, 0.9985], ["Si", 0.1687, 0.8358, 0.9992], ["Si", 0.9996, 1.0, 0.9996], ["Si", 0.1686, 0.3357, 0.0007], ["Si", 0.3318, 0.6661, 0.9987], ["Si", 0.3351, 0.1735, 0.9973], ["Si", 0.5, 0.5044, 0.0026], ["Si", 0.6675, 0.836, 0.9994], ["Si", 0.5024, 0.0017, 0.9975], ["Si", 0.6671, 0.3379, 0.9984], ["Si", 0.8374, 0.6732, 0.0026], ["Si", 0.8335, 0.1678, 0.9993], ["C", 0.1662, 0.6678, 0.0131], ["C", 0.3364, 0.005, 0.0114], ["C", 0.1679, 0.1682, 0.0132], ["C", 0.3328, 0.5026, 0.0152], ["C", 0.4994, 0.8343, 0.0128], ["C", 0.5003, 0.3355, 0.0137], ["C", 0.668, 0.6709, 0.0145], ["C", 0.8332, 0.001, 0.0139], ["C", 0.6662, 0.1695, 0.0129], ["C", 0.8341, 0.5019, 0.0134], ["C", 0.0048, 0.837, 0.0152], ["C", 0.0004, 0.3354, 0.0131], ["Si", 0.1663, 0.6667, 0.0554], ["Si", 0.3342, 0.0013, 0.0549], ["Si", 0.1672, 0.1668, 0.0555], ["Si", 0.3329, 0.5006, 0.0564], ["Si", 0.4999, 0.8337, 0.0553], ["Si", 0.4997, 0.3328, 0.0557], ["Si", 0.6669, 0.668, 0.0564], ["Si", 0.8332, 0.0001, 0.0557], ["Si", 0.6662, 0.1669, 0.0552], ["Si", 0.8337, 0.4998, 0.0557], ["Si", 0.0014, 0.8342, 0.0564], ["Si", 1.0, 0.3337, 0.0555], ["C", 0.1667, 0.5, 0.0699], ["C", 0.3333, 0.8333, 0.0699], ["C", 0.1667, 1.0, 0.0699], ["C", 0.3333, 0.3333, 0.0699], ["C", 0.5, 0.6667, 0.0699], ["C", 0.5, 0.1667, 0.0699], ["C", 0.6667, 0.5, 0.0699], ["C", 0.8333, 0.8333, 0.0699], ["C", 0.6667, 1.0, 0.0699], ["C", 0.8333, 0.3333, 0.0699], ["C", 0.0, 0.6667, 0.0699], ["C", 0.0, 0.1667, 0.0699], ["Si", 0.1667, 0.5, 0.112], ["Si", 0.3333, 0.8333, 0.112], ["Si", 0.1667, 1.0, 0.112], ["Si", 0.3333, 0.3333, 0.112], ["Si", 0.5, 0.6667, 0.112], ["Si", 0.5, 0.1667, 0.112], ["Si", 0.6667, 0.5, 0.112], ["Si", 0.8333, 0.8333, 0.112], ["Si", 0.6667, 1.0, 0.112], ["Si", 0.8333, 0.3333, 0.112], ["Si", 0.0, 0.6667, 0.112], ["Si", 0.0, 0.1667, 0.112], ["C", 0.1667, 0.6667, 0.126], ["C", 0.3333, 0.0, 0.126], ["C", 0.1667, 0.1667, 0.126], ["C", 0.3333, 0.5, 0.126], ["C", 0.5, 0.8333, 0.126], ["C", 0.5, 0.3333, 0.126], ["C", 0.6667, 0.6667, 0.126], ["C", 0.8333, 0.0, 0.126], ["C", 0.6667, 0.1667, 0.126], ["C", 0.8333, 0.5, 0.126], ["C", 0.0, 0.8333, 0.126], ["C", 0.0, 0.3333, 0.126], ["Si", 0.1667, 0.6667, 0.1679], ["Si", 0.3333, 0.0, 0.1679], ["Si", 0.1667, 0.1667, 0.1679], ["Si", 0.3333, 0.5, 0.1679], ["Si", 0.5, 0.8333, 0.1679], ["Si", 0.5, 0.3333, 0.1679], ["Si", 0.6667, 0.6667, 0.1679], ["Si", 0.8333, 0.0, 0.1679], ["Si", 0.6667, 0.1667, 0.1679], ["Si", 0.8333, 0.5, 0.1679], ["Si", 0.0, 0.8333, 0.1679], ["Si", 0.0, 0.3333, 0.1679], ["C", 1.0, 0.5, 0.1818], ["C", 0.1667, 0.8333, 0.1818], ["C", 0.0, 0.0, 0.1818], ["C", 0.1667, 0.3333, 0.1818], ["C", 0.3333, 0.6667, 0.1818], ["C", 0.3333, 0.1667, 0.1818], ["C", 0.5, 0.5, 0.1818], ["C", 0.6667, 0.8333, 0.1818], ["C", 0.5, 1.0, 0.1818], ["C", 0.6667, 0.3333, 0.1818], ["C", 0.8333, 0.6667, 0.1818], ["C", 0.8333, 0.1667, 0.1818], ["Si", 1.0, 0.5, 0.2239], ["Si", 0.1667, 0.8333, 0.2239], ["Si", 0.0, 0.0, 0.2239], ["Si", 0.1667, 0.3333, 0.2239], ["Si", 0.3333, 0.6667, 0.2239], ["Si", 0.3333, 0.1667, 0.2239], ["Si", 0.5, 0.5, 0.2239], ["Si", 0.6667, 0.8333, 0.2239], ["Si", 0.5, 1.0, 0.2239], ["Si", 0.6667, 0.3333, 0.2239], ["Si", 0.8333, 0.6667, 0.2239], ["Si", 0.8333, 0.1667, 0.2239], ["C", 0.1667, 0.6667, 0.2379], ["C", 0.3333, 0.0, 0.2379], ["C", 0.1667, 0.1667, 0.2379], ["C", 0.3333, 0.5, 0.2379], ["C", 0.5, 0.8333, 0.2379], ["C", 0.5, 0.3333, 0.2379], ["C", 0.6667, 0.6667, 0.2379], ["C", 0.8333, 0.0, 0.2379], ["C", 0.6667, 0.1667, 0.2379], ["C", 0.8333, 0.5, 0.2379], ["C", 0.0, 0.8333, 0.2379], ["C", 0.0, 0.3333, 0.2379], ["H", 0.1667, 0.6667, 0.2617], ["H", 0.3333, 0.0, 0.2617], ["H", 0.1667, 0.1667, 0.2617], ["H", 0.3333, 0.5, 0.2617], ["H", 0.5, 0.8333, 0.2617], ["H", 0.5, 0.3333, 0.2617], ["H", 0.6667, 0.6667, 0.2617], ["H", 0.8333, 0.0, 0.2617], ["H", 0.6667, 0.1667, 0.2617], ["H", 0.8333, 0.5, 0.2617], ["H", 0.0, 0.8333, 0.2617], ["H", 0.0, 0.3333, 0.2617], ["O", 0.9652, 0.9852, 0.8649], ["O", 0.5787, 0.7349, 0.6944], ["Al", 0.9339, 0.5768, 0.8418], ["O", 0.7909, 0.3655, 0.9067], ["O", 0.4477, 0.8251, 0.7432], ["Sm", 0.1598, 0.9167, 0.7282], ["Al", 0.499, 0.7428, 0.8431], ["O", 0.3013, 0.1171, 0.8674], ["O", 0.1952, 0.037, 0.6891], ["O", 0.3381, 0.6182, 0.8618], ["Al", 0.1991, 0.4989, 0.9417], ["O", 0.0065, 0.669, 0.7046], ["O", 0.5384, 0.1534, 0.9068], ["O", 0.4864, 0.4566, 0.7903], ["Al", 0.5009, 0.9993, 0.7159], ["Al", 0.3548, 0.4928, 0.7724], ["Al", 0.6775, 0.0045, 0.9465], ["Al", 0.1708, 0.3366, 0.7133], ["O", 0.8212, 0.1534, 0.9635], ["O", 0.1429, 0.3132, 0.6454], ["O", 0.0204, 0.4901, 0.6458], ["O", 0.66, 0.9035, 0.8537], ["O", 0.1932, 0.3566, 0.7537], ["O", 0.3442, 0.1982, 0.9601], ["O", 0.8291, 0.3119, 0.6884], ["O", 0.0535, 0.666, 0.811], ["Al", 0.4614, 0.1751, 0.8463], ["O", 0.1231, 0.459, 0.6979], ["Al", 0.1994, 0.6348, 0.8797], ["O", 0.0353, 0.4992, 0.8567], ["O", 0.4462, 0.1431, 0.8055], ["O", 0.5827, 0.096, 0.7505], ["Sm", 0.8144, 0.9742, 0.6807], ["O", 0.4851, 0.8575, 0.8135], ["Al", 0.0216, 0.327, 0.7687], ["O", 0.0065, 0.0216, 0.6462], ["Sm", 0.8542, 0.4337, 0.727], ["O", 0.67, 0.3528, 0.9622], ["O", 0.6684, 0.8351, 0.6428], ["Sm", 0.5184, 0.3657, 0.6806], ["O", 0.0267, 0.4943, 0.7605], ["Al", 0.6453, 0.0257, 0.8289], ["O", 0.505, 0.1552, 0.6927], ["Al", 0.8032, 0.9778, 0.8806], ["Al", 0.3634, 0.3639, 0.9445], ["Al", 0.707, 0.1814, 0.8881], ["O", 0.4915, 0.5799, 0.7445], ["O", 0.3056, 0.3246, 0.694], ["O", 0.9093, 0.6632, 0.917], ["O", 0.0241, 0.1851, 0.6927], ["Al", 0.0097, 0.8401, 0.9467], ["O", 0.7788, 0.8146, 0.9], ["O", 0.8286, 0.1685, 0.6457], ["Sm", 0.9443, 0.7972, 0.8079], ["Al", 0.5988, 0.4964, 0.8238], ["O", 0.5278, 0.4166, 0.916], ["O", 0.7705, 0.6872, 0.7678], ["O", 0.318, 0.651, 0.9627], ["Al", 0.8524, 0.8438, 0.7457], ["O", 0.2733, 0.8146, 0.8872], ["O", 0.1626, 0.2809, 0.8528], ["O", 0.0179, 0.924, 0.7634], ["O", 0.0459, 0.3708, 0.8073], ["Al", 0.2661, 0.0327, 0.7901], ["Sm", 0.3158, 0.9745, 0.9182], ["Al", 0.6188, 0.319, 0.9252], ["Al", 0.1421, 0.1002, 0.852], ["O", 0.2566, 0.8704, 0.7762], ["O", 0.5131, 0.9956, 0.9605], ["O", 0.3568, 0.6735, 0.6459], ["O", 0.8468, 0.695, 0.9665], ["O", 0.3296, 0.172, 0.6452], ["O", 0.0916, 0.9318, 0.9129], ["Sm", 0.18, 0.6683, 0.6776], ["Al", 0.1096, 0.5583, 0.795], ["O", 0.6544, 0.3179, 0.6461], ["O", 0.884, 0.2178, 0.7455], ["O", 0.1401, 0.0217, 0.8162], ["O", 0.7154, 0.0356, 0.9081], ["O", 0.9966, 0.9826, 0.9641], ["Sm", 0.6779, 0.6531, 0.9347], ["Al", 0.9473, 0.8222, 0.8887], ["O", 0.7107, 0.5255, 0.7054], ["O", 0.8411, 0.6761, 0.649], ["O", 0.5193, 0.3584, 0.849], ["O", 0.4984, 0.0264, 0.6453], ["Al", 0.9897, 0.3282, 0.6696], ["O", 0.1631, 0.8395, 0.9623], ["Al", 0.0195, 0.3216, 0.8471], ["O", 0.5091, 0.5211, 0.6455], ["Al", 0.3806, 0.8103, 0.7803], ["O", 0.7781, 0.5396, 0.8201], ["O", 0.5582, 0.6182, 0.8402], ["O", 0.1885, 0.3496, 0.9641], ["Al", 0.6168, 0.5238, 0.759], ["O", 0.3292, 0.1245, 0.7549], ["O", 0.6004, 0.1322, 0.8521], ["Al", 0.1643, 0.1672, 0.669], ["Al", 0.518, 0.6828, 0.6594], ["O", 0.9556, 0.7358, 0.8566], ["O", 0.3032, 0.4459, 0.9172], ["O", 0.649, 0.024, 0.6941], ["Al", 0.6654, 0.1731, 0.6694], ["O", 0.7557, 0.0886, 0.7984], ["O", 0.6662, 0.8401, 0.9618], ["O", 0.2003, 0.8512, 0.6459], ["O", 0.4967, 0.5109, 0.9662], ["Al", 0.3344, 0.0168, 0.6688], ["Al", 0.8581, 0.6769, 0.688], ["Al", 0.5556, 0.7571, 0.731], ["O", 0.326, 0.8876, 0.6991], ["Al", 0.5117, 0.1998, 0.7673], ["O", 0.8595, 0.1848, 0.8642], ["Al", 0.9415, 0.5161, 0.9252], ["Al", 0.733, 0.0708, 0.7607], ["O", 0.2971, 0.6144, 0.7868], ["Sm", 0.3829, 0.4304, 0.8738], ["O", 0.6414, 0.3739, 0.7557], ["O", 0.0021, 0.4951, 0.9616], ["O", 0.8837, 0.836, 0.7072], ["O", 0.11, 0.5353, 0.912], ["O", 0.7268, 0.9076, 0.7448]]}, "structure_after_r2scan": {"lattice_angstrom": [[9.228, 5.328, 0.0], [-9.228, 5.328, 0.0], [0.0, 0.0, 44.979]], "sites_fractional": [["Si", 0.0001, 0.4946, 0.6099], ["Si", 0.1705, 0.8357, 0.61], ["Si", 0.001, 0.0009, 0.6098], ["Si", 0.1613, 0.3284, 0.6091], ["Si", 0.3352, 0.6661, 0.6083], ["Si", 0.3322, 0.1668, 0.6081], ["Si", 0.5003, 0.4998, 0.6079], ["Si", 0.6684, 0.8345, 0.6063], ["Si", 0.4982, 0.0021, 0.6089], ["Si", 0.6654, 0.3295, 0.6101], ["Si", 0.8336, 0.6658, 0.6135], ["Si", 0.831, 0.1638, 0.6083], ["C", 0.1665, 0.6655, 0.5964], ["C", 0.3328, 0.0009, 0.5946], ["C", 0.1664, 0.1659, 0.5947], ["C", 0.331, 0.4971, 0.5954], ["C", 0.4994, 0.8347, 0.5948], ["C", 0.5007, 0.3334, 0.5956], ["C", 0.6692, 0.6658, 0.5953], ["C", 0.8351, 0.0002, 0.5947], ["C", 0.6661, 0.1654, 0.5949], ["C", 0.8335, 0.4997, 0.5977], ["C", 0.9995, 0.8314, 0.5975], ["C", 0.9976, 0.3303, 0.5946], ["Si", 0.1665, 0.6664, 0.5537], ["Si", 0.333, 0.0001, 0.553], ["Si", 0.1664, 0.1664, 0.5531], ["Si", 0.3324, 0.499, 0.5532], ["Si", 0.4995, 0.8339, 0.553], ["Si", 0.5002, 0.3333, 0.5533], ["Si", 0.668, 0.6662, 0.5533], ["Si", 0.8341, 0.0004, 0.5529], ["Si", 0.6666, 0.1666, 0.5532], ["Si", 0.8333, 0.5003, 0.5544], ["Si", 0.9994, 0.8324, 0.5543], ["Si", 0.9994, 0.3327, 0.5531], ["C", 0.1667, 0.5, 0.5394], ["C", 0.3333, 0.8333, 0.5394], ["C", 0.1667, 1.0, 0.5394], ["C", 0.3333, 0.3333, 0.5394], ["C", 0.5, 0.6667, 0.5394], ["C", 0.5, 0.1667, 0.5394], ["C", 0.6667, 0.5, 0.5394], ["C", 0.8333, 0.8333, 0.5394], ["C", 0.6667, 1.0, 0.5394], ["C", 0.8333, 0.3333, 0.5394], ["C", 0.0, 0.6667, 0.5394], ["C", 0.0, 0.1667, 0.5394], ["Si", 0.1667, 0.5, 0.4973], ["Si", 0.3333, 0.8333, 0.4973], ["Si", 0.1667, 1.0, 0.4973], ["Si", 0.3333, 0.3333, 0.4973], ["Si", 0.5, 0.6667, 0.4973], ["Si", 0.5, 0.1667, 0.4973], ["Si", 0.6667, 0.5, 0.4973], ["Si", 0.8333, 0.8333, 0.4973], ["Si", 0.6667, 1.0, 0.4973], ["Si", 0.8333, 0.3333, 0.4973], ["Si", 0.0, 0.6667, 0.4973], ["Si", 0.0, 0.1667, 0.4973], ["C", 0.1667, 0.6667, 0.4833], ["C", 0.3333, 0.0, 0.4833], ["C", 0.1667, 0.1667, 0.4833], ["C", 0.3333, 0.5, 0.4833], ["C", 0.5, 0.8333, 0.4833], ["C", 0.5, 0.3333, 0.4833], ["C", 0.6667, 0.6667, 0.4833], ["C", 0.8333, 0.0, 0.4833], ["C", 0.6667, 0.1667, 0.4833], ["C", 0.8333, 0.5, 0.4833], ["C", 0.0, 0.8333, 0.4833], ["C", 0.0, 0.3333, 0.4833], ["Si", 0.1667, 0.6667, 0.4413], ["Si", 0.3333, 0.0, 0.4413], ["Si", 0.1667, 0.1667, 0.4413], ["Si", 0.3333, 0.5, 0.4413], ["Si", 0.5, 0.8333, 0.4413], ["Si", 0.5, 0.3333, 0.4413], ["Si", 0.6667, 0.6667, 0.4413], ["Si", 0.8333, 0.0, 0.4413], ["Si", 0.6667, 0.1667, 0.4413], ["Si", 0.8333, 0.5, 0.4413], ["Si", 0.0, 0.8333, 0.4413], ["Si", 0.0, 0.3333, 0.4413], ["C", 1.0, 0.5, 0.4275], ["C", 0.1667, 0.8333, 0.4275], ["C", 0.0, 0.0, 0.4275], ["C", 0.1667, 0.3333, 0.4275], ["C", 0.3333, 0.6667, 0.4275], ["C", 0.3333, 0.1667, 0.4275], ["C", 0.5, 0.5, 0.4275], ["C", 0.6667, 0.8333, 0.4275], ["C", 0.5, 1.0, 0.4275], ["C", 0.6667, 0.3333, 0.4275], ["C", 0.8333, 0.6667, 0.4275], ["C", 0.8333, 0.1667, 0.4275], ["Si", 1.0, 0.5, 0.3854], ["Si", 0.1667, 0.8333, 0.3854], ["Si", 0.0, 0.0, 0.3854], ["Si", 0.1667, 0.3333, 0.3854], ["Si", 0.3333, 0.6667, 0.3854], ["Si", 0.3333, 0.1667, 0.3854], ["Si", 0.5, 0.5, 0.3854], ["Si", 0.6667, 0.8333, 0.3854], ["Si", 0.5, 1.0, 0.3854], ["Si", 0.6667, 0.3333, 0.3854], ["Si", 0.8333, 0.6667, 0.3854], ["Si", 0.8333, 0.1667, 0.3854], ["C", 0.1667, 0.6667, 0.3713], ["C", 0.3333, 0.0, 0.3713], ["C", 0.1667, 0.1667, 0.3713], ["C", 0.3333, 0.5, 0.3713], ["C", 0.5, 0.8333, 0.3713], ["C", 0.5, 0.3333, 0.3713], ["C", 0.6667, 0.6667, 0.3713], ["C", 0.8333, 0.0, 0.3713], ["C", 0.6667, 0.1667, 0.3713], ["C", 0.8333, 0.5, 0.3713], ["C", 0.0, 0.8333, 0.3713], ["C", 0.0, 0.3333, 0.3713], ["H", 0.1667, 0.6667, 0.3475], ["H", 0.3333, 0.0, 0.3475], ["H", 0.1667, 0.1667, 0.3475], ["H", 0.3333, 0.5, 0.3475], ["H", 0.5, 0.8333, 0.3475], ["H", 0.5, 0.3333, 0.3475], ["H", 0.6667, 0.6667, 0.3475], ["H", 0.8333, 0.0, 0.3475], ["H", 0.6667, 0.1667, 0.3475], ["H", 0.8333, 0.5, 0.3475], ["H", 0.0, 0.8333, 0.3475], ["H", 0.0, 0.3333, 0.3475], ["Si", 0.9983, 0.4984, 0.9986], ["Si", 0.1689, 0.835, 0.0002], ["Si", 0.0002, 0.0039, 0.0012], ["Si", 0.1673, 0.3337, 0.0013], ["Si", 0.3303, 0.6641, 0.9989], ["Si", 0.3334, 0.1699, 0.9985], ["Si", 0.497, 0.4998, 0.003], ["Si", 0.6665, 0.8327, 0.9999], ["Si", 0.5021, 0.999, 0.9981], ["Si", 0.6661, 0.3361, 0.9986], ["Si", 0.8388, 0.6733, 0.0023], ["Si", 0.8315, 0.1652, 0.9993], ["C", 0.1649, 0.6662, 0.0132], ["C", 0.3365, 0.0028, 0.0121], ["C", 0.1682, 0.1684, 0.0143], ["C", 0.3316, 0.5012, 0.0154], ["C", 0.4985, 0.8316, 0.0131], ["C", 0.4999, 0.3331, 0.0141], ["C", 0.6674, 0.6675, 0.0142], ["C", 0.8316, 0.9996, 0.0144], ["C", 0.6657, 0.1686, 0.0129], ["C", 0.8338, 0.5014, 0.013], ["C", 0.0045, 0.8377, 0.0154], ["C", 0.9988, 0.3329, 0.0132], ["Si", 0.1661, 0.6663, 0.0554], ["Si", 0.3344, 0.001, 0.0551], ["Si", 0.1673, 0.167, 0.056], ["Si", 0.3327, 0.5005, 0.0565], ["Si", 0.4995, 0.8329, 0.0554], ["Si", 0.4998, 0.3323, 0.0559], ["Si", 0.6668, 0.6673, 0.0563], ["Si", 0.8327, 0.9999, 0.056], ["Si", 0.6661, 0.1669, 0.0552], ["Si", 0.8336, 0.4998, 0.0556], ["Si", 0.0012, 0.8341, 0.0565], ["Si", 0.9995, 0.3331, 0.0555], ["C", 0.1667, 0.5, 0.0699], ["C", 0.3333, 0.8333, 0.0699], ["C", 0.1667, 1.0, 0.0699], ["C", 0.3333, 0.3333, 0.0699], ["C", 0.5, 0.6667, 0.0699], ["C", 0.5, 0.1667, 0.0699], ["C", 0.6667, 0.5, 0.0699], ["C", 0.8333, 0.8333, 0.0699], ["C", 0.6667, 1.0, 0.0699], ["C", 0.8333, 0.3333, 0.0699], ["C", 0.0, 0.6667, 0.0699], ["C", 0.0, 0.1667, 0.0699], ["Si", 0.1667, 0.5, 0.112], ["Si", 0.3333, 0.8333, 0.112], ["Si", 0.1667, 1.0, 0.112], ["Si", 0.3333, 0.3333, 0.112], ["Si", 0.5, 0.6667, 0.112], ["Si", 0.5, 0.1667, 0.112], ["Si", 0.6667, 0.5, 0.112], ["Si", 0.8333, 0.8333, 0.112], ["Si", 0.6667, 1.0, 0.112], ["Si", 0.8333, 0.3333, 0.112], ["Si", 0.0, 0.6667, 0.112], ["Si", 0.0, 0.1667, 0.112], ["C", 0.1667, 0.6667, 0.126], ["C", 0.3333, 0.0, 0.126], ["C", 0.1667, 0.1667, 0.126], ["C", 0.3333, 0.5, 0.126], ["C", 0.5, 0.8333, 0.126], ["C", 0.5, 0.3333, 0.126], ["C", 0.6667, 0.6667, 0.126], ["C", 0.8333, 0.0, 0.126], ["C", 0.6667, 0.1667, 0.126], ["C", 0.8333, 0.5, 0.126], ["C", 0.0, 0.8333, 0.126], ["C", 0.0, 0.3333, 0.126], ["Si", 0.1667, 0.6667, 0.1679], ["Si", 0.3333, 0.0, 0.1679], ["Si", 0.1667, 0.1667, 0.1679], ["Si", 0.3333, 0.5, 0.1679], ["Si", 0.5, 0.8333, 0.1679], ["Si", 0.5, 0.3333, 0.1679], ["Si", 0.6667, 0.6667, 0.1679], ["Si", 0.8333, 0.0, 0.1679], ["Si", 0.6667, 0.1667, 0.1679], ["Si", 0.8333, 0.5, 0.1679], ["Si", 0.0, 0.8333, 0.1679], ["Si", 0.0, 0.3333, 0.1679], ["C", 1.0, 0.5, 0.1818], ["C", 0.1667, 0.8333, 0.1818], ["C", 0.0, 0.0, 0.1818], ["C", 0.1667, 0.3333, 0.1818], ["C", 0.3333, 0.6667, 0.1818], ["C", 0.3333, 0.1667, 0.1818], ["C", 0.5, 0.5, 0.1818], ["C", 0.6667, 0.8333, 0.1818], ["C", 0.5, 1.0, 0.1818], ["C", 0.6667, 0.3333, 0.1818], ["C", 0.8333, 0.6667, 0.1818], ["C", 0.8333, 0.1667, 0.1818], ["Si", 1.0, 0.5, 0.2239], ["Si", 0.1667, 0.8333, 0.2239], ["Si", 0.0, 0.0, 0.2239], ["Si", 0.1667, 0.3333, 0.2239], ["Si", 0.3333, 0.6667, 0.2239], ["Si", 0.3333, 0.1667, 0.2239], ["Si", 0.5, 0.5, 0.2239], ["Si", 0.6667, 0.8333, 0.2239], ["Si", 0.5, 1.0, 0.2239], ["Si", 0.6667, 0.3333, 0.2239], ["Si", 0.8333, 0.6667, 0.2239], ["Si", 0.8333, 0.1667, 0.2239], ["C", 0.1667, 0.6667, 0.2379], ["C", 0.3333, 0.0, 0.2379], ["C", 0.1667, 0.1667, 0.2379], ["C", 0.3333, 0.5, 0.2379], ["C", 0.5, 0.8333, 0.2379], ["C", 0.5, 0.3333, 0.2379], ["C", 0.6667, 0.6667, 0.2379], ["C", 0.8333, 0.0, 0.2379], ["C", 0.6667, 0.1667, 0.2379], ["C", 0.8333, 0.5, 0.2379], ["C", 0.0, 0.8333, 0.2379], ["C", 0.0, 0.3333, 0.2379], ["H", 0.1667, 0.6667, 0.2617], ["H", 0.3333, 0.0, 0.2617], ["H", 0.1667, 0.1667, 0.2617], ["H", 0.3333, 0.5, 0.2617], ["H", 0.5, 0.8333, 0.2617], ["H", 0.5, 0.3333, 0.2617], ["H", 0.6667, 0.6667, 0.2617], ["H", 0.8333, 0.0, 0.2617], ["H", 0.6667, 0.1667, 0.2617], ["H", 0.8333, 0.5, 0.2617], ["H", 0.0, 0.8333, 0.2617], ["H", 0.0, 0.3333, 0.2617], ["O", 0.9454, 0.9439, 0.8603], ["O", 0.5718, 0.7159, 0.694], ["Al", 0.9217, 0.5425, 0.8408], ["O", 0.7819, 0.328, 0.908], ["O", 0.432, 0.8003, 0.7417], ["Sm", 0.1436, 0.9033, 0.7291], ["Al", 0.4838, 0.7124, 0.8407], ["O", 0.2925, 0.0896, 0.8693], ["O", 0.1899, 0.0308, 0.6888], ["O", 0.323, 0.5886, 0.8596], ["Al", 0.1964, 0.4919, 0.9421], ["O", 0.9948, 0.6508, 0.7055], ["O", 0.5311, 0.1279, 0.9072], ["O", 0.4787, 0.4256, 0.7875], ["Al", 0.4925, 0.9858, 0.7162], ["Al", 0.3495, 0.4667, 0.7717], ["Al", 0.6753, 0.9934, 0.9469], ["Al", 0.1605, 0.3211, 0.7137], ["O", 0.8164, 0.1467, 0.9636], ["O", 0.1377, 0.3065, 0.6453], ["O", 0.0129, 0.4795, 0.646], ["O", 0.6412, 0.8715, 0.8532], ["O", 0.1857, 0.3307, 0.7536], ["O", 0.3365, 0.1883, 0.9617], ["O", 0.8206, 0.2965, 0.6883], ["O", 0.0467, 0.6373, 0.8119], ["Al", 0.4509, 0.147, 0.8469], ["O", 0.109, 0.4419, 0.6993], ["Al", 0.184, 0.6031, 0.8782], ["O", 0.0187, 0.461, 0.8566], ["O", 0.4403, 0.113, 0.8062], ["O", 0.5724, 0.0728, 0.7514], ["Sm", 0.81, 0.9608, 0.6817], ["O", 0.4722, 0.8329, 0.8122], ["Al", 0.0157, 0.2968, 0.7699], ["O", 0.0042, 0.0155, 0.6459], ["Sm", 0.8523, 0.414, 0.7292], ["O", 0.6689, 0.351, 0.9621], ["O", 0.6627, 0.8281, 0.6426], ["Sm", 0.5142, 0.3604, 0.6813], ["O", 0.024, 0.4654, 0.7626], ["Al", 0.6303, 0.9971, 0.8289], ["O", 0.4999, 0.1451, 0.693], ["Al", 0.7901, 0.9467, 0.8789], ["Al", 0.3558, 0.3504, 0.9451], ["Al", 0.6974, 0.1511, 0.8885], ["O", 0.4807, 0.5579, 0.7433], ["O", 0.2962, 0.3154, 0.6936], ["O", 0.8707, 0.6098, 0.9148], ["O", 0.0186, 0.1742, 0.6924], ["Al", 0.0149, 0.8591, 0.9502], ["O", 0.7655, 0.7858, 0.8982], ["O", 0.8236, 0.161, 0.6454], ["Sm", 0.923, 0.7816, 0.813], ["Al", 0.5869, 0.466, 0.8213], ["O", 0.51, 0.3822, 0.9167], ["O", 0.7566, 0.6647, 0.7687], ["O", 0.3129, 0.6467, 0.9629], ["Al", 0.8393, 0.8244, 0.7482], ["O", 0.2587, 0.7835, 0.885], ["O", 0.1462, 0.2441, 0.855], ["O", 0.0024, 0.9135, 0.7663], ["O", 0.0426, 0.3393, 0.8083], ["Al", 0.2599, 0.0043, 0.791], ["Sm", 0.3047, 0.9469, 0.9169], ["Al", 0.6103, 0.293, 0.9257], ["Al", 0.1306, 0.0671, 0.8532], ["O", 0.2441, 0.8435, 0.7757], ["O", 0.5137, 0.9896, 0.9613], ["O", 0.3551, 0.6677, 0.6454], ["O", 0.8568, 0.7031, 0.966], ["O", 0.3248, 0.1653, 0.6452], ["O", 0.0652, 0.8983, 0.913], ["Sm", 0.1779, 0.6582, 0.6783], ["Al", 0.106, 0.5301, 0.7969], ["O", 0.6511, 0.31, 0.6462], ["O", 0.8769, 0.1905, 0.7465], ["O", 0.1411, 0.9962, 0.8179], ["O", 0.706, 0.0061, 0.9082], ["O", 0.0034, 0.0002, 0.9655], ["Sm", 0.6699, 0.6269, 0.9347], ["Al", 0.9237, 0.7701, 0.8905], ["O", 0.7001, 0.5226, 0.7111], ["O", 0.83, 0.665, 0.6507], ["O", 0.5085, 0.3298, 0.8473], ["O", 0.4939, 0.0197, 0.6453], ["Al", 0.9819, 0.3164, 0.6692], ["O", 0.1626, 0.8432, 0.9634], ["Al", 0.0063, 0.2859, 0.8475], ["O", 0.5043, 0.5141, 0.6449], ["Al", 0.3672, 0.7828, 0.7791], ["O", 0.7671, 0.5102, 0.8202], ["O", 0.5479, 0.592, 0.8367], ["O", 0.1842, 0.3432, 0.9646], ["Al", 0.6145, 0.5035, 0.7544], ["O", 0.3215, 0.1037, 0.7565], ["O", 0.5896, 0.1043, 0.8529], ["Al", 0.16, 0.16, 0.6683], ["Al", 0.5144, 0.6751, 0.6586], ["O", 0.9493, 0.6976, 0.8585], ["O", 0.3057, 0.443, 0.9182], ["O", 0.6383, 0.0098, 0.6941], ["Al", 0.6576, 0.1605, 0.6692], ["O", 0.7459, 0.0623, 0.7991], ["O", 0.6664, 0.8331, 0.9626], ["O", 0.1966, 0.8467, 0.646], ["O", 0.4864, 0.497, 0.9669], ["Al", 0.3287, 0.0095, 0.6689], ["Al", 0.8485, 0.6633, 0.6902], ["Al", 0.5427, 0.7347, 0.7305], ["O", 0.3194, 0.8814, 0.6993], ["Al", 0.5035, 0.1792, 0.7685], ["O", 0.8466, 0.1486, 0.8643], ["Al", 0.9278, 0.4858, 0.9253], ["Al", 0.722, 0.0475, 0.7615], ["O", 0.2927, 0.5882, 0.7869], ["Sm", 0.3733, 0.4034, 0.8737], ["O", 0.6357, 0.3493, 0.756], ["O", 0.0, 0.4873, 0.9619], ["O", 0.8823, 0.8233, 0.7099], ["O", 0.0993, 0.513, 0.9118], ["O", 0.7107, 0.8836, 0.7453]]}, "definitions": "The barrier for holes is the channel's valence edge less the insulator's, and that for electrons is the insulator's conduction edge less the channel's. By our own rule, the glass's valence edge passes over one filled level for every 20 anions, which in oxides usually puts it 0.2 to 0.7 eV under the highest, and with nitrogen can put it further. Its conduction edge passes over up to as many empty levels that are spread over fewer than ten atoms.", "run_times": ["r²SCAN and HSE06 on the channel's crystal in our DFT code (8 atoms): 8 s on 16 vCPUs (Intel Xeon).", "melt, quench and vibrations of the glass with PET-MAD, 6 runs (115 atoms): 1,378 to 2,561 s each on 4 vCPUs (AMD EPYC).", "r²SCAN relaxation of the glass in our DFT code, 6 runs (115 atoms): 91 to 213 s each on 16 vCPUs (AMD EPYC, Intel Xeon).", "levels of the glass in our DFT code, once with HSE06 and twice with dielectric-dependent PBE0, 6 runs (115 atoms): 148 to 347 s each on 16 vCPUs (AMD EPYC, Intel Xeon).", "melt and quench of the insulator on the channel with PET-MAD, 10 runs (290 atoms): 529 to 1,495 s each on 16 vCPUs (AMD EPYC, Intel Xeon).", "r²SCAN relaxation of the stack in our DFT code, 10 runs (386 atoms): 174 to 609 s each on 16 vCPUs (Intel Xeon)."]}